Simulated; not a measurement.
{"formula": "Ti8MoAl2", "space_group": "C2/m", "property": "relaxed structure and formation energy", "method": {"name": "r²SCAN", "program": "dft", "known_error": "On alloys and other crystals with few anions or none in our tests, it missed measured formation enthalpies by 0.05 eV per atom and volumes by 1.5% on average. Its competing phases and elements may have used any of our builds. Put on one zero, their energies agreed within 0.13 meV per atom in nine of ten, but about one magnetic run in fifty ended in another state."}, "notes": ["A learned potential took the relaxation's first steps, and DFT finished it. No distortion of lower symmetry was looked for, except any that an order of spins or orbitals brings, so the crystal may be unstable against one.", "The hull is built from a list of measured and predicted phases of these elements, in the same method. Most of those were relaxed by a learned potential and then loosely by DFT, which in a few left the potential's cell as it was.", "In our tests the cohesive energies of 22 transition metals missed by 0.4 eV per atom on average, and a compound carries its elements' errors in proportion.", "The states at the Fermi level are averaged over about 0.1 eV.", "A label such as Ti1 counts that element's sites, in the structure's order.", "The formation energy is relative to ω-Ti (lower in r²SCAN than its usual form), bcc Mo and fcc Al.", "Our list of phases has no other structure of this formula, so none was compared.", "r²SCAN can give a metal moments that are too large, or that the real one lacks, and can choose the wrong order."], "values": {"formation_energy_eV_per_atom": -0.188, "energy_above_hull_meV_per_atom": 51, "cohesive_energy_eV_per_atom": 4.76, "band_gap_eV": 0.0, "states_at_fermi_level_per_eV_per_atom": 0.65, "unenhanced_sommerfeld_coefficient_mJ_per_K2_per_mol_of_atoms": 1.54, "density_g_per_cm3": 4.8, "volume_Å3_per_atom": 16.76, "magnetic_order": "antiferromagnetic", "kind_of_order_is_decided_in_this_method": true, "net_moment_μB_per_formula_unit": 0.0, "dimensions_of_bonding": 3, "is_polar": false, "nearest_neighbours_Å": {"Ti–Mo": 2.69, "Ti–Ti": 2.71, "Ti–Al": 2.76}, "neighbours": {"Ti1": "10 Ti at 2.75 to 3.41 Å, 1 Mo at 2.76 Å and 3 Al at 2.82 Å", "Ti2": "10 Ti at 2.71 to 3.22 Å, 1 Mo at 2.75 Å and 3 Al (1 at 2.79 and 2 at 3.28 Å)", "Ti3": "2 Mo at 2.69 Å, 9 Ti at 2.80 to 3.41 Å and 3 Al (2 at 2.81 and 1 at 2.91 Å)", "Ti4": "10 Ti at 2.71 to 3.22 Å, 1 Al at 2.76 Å and 2 Mo at 3.29 Å", "Mo": "12 Ti (8 at 2.69 to 2.76 and 4 at 3.29 Å) and 2 Al at 3.19 Å", "Al": "11 Ti (8 at 2.76 to 2.91 and 3 at 3.28 to 3.30 Å), 1 Mo at 3.19 Å and 2 Al at 3.22 Å"}, "lowest_mixture_of_other_formulas": [{"formula": "Ti3Al", "space_group": "P6_3/mmc", "share_of_atoms": 0.727, "formation_energy_eV_per_atom": -0.296, "structure_is_from": "the Materials Project"}, {"formula": "Ti2Mo", "space_group": "C2/m", "share_of_atoms": 0.273, "formation_energy_eV_per_atom": -0.087, "structure_is_by_analogy": true}], "energy_above_that_mixture_meV_per_atom": 51}, "structure": {"cell": {"a": 13.409, "b": 4.483, "c": 7.154, "beta": 120.94}, "sites": [["Ti", "4i", 0.0858, 0, 0.4437], ["Ti", "4i", 0.1765, 0, 0.9108], ["Ti", "4i", 0.3737, 0, 0.8324], ["Ti", "4i", 0.4488, 0, 0.2766], ["Mo", "2a", 0, 0, 0], ["Al", "4i", 0.2703, 0, 0.3614]], "relaxed_in": "r²SCAN", "before_relaxation": {"source": "a calculated one from the Alexandria database", "space_group": "C2/m", "cell": {"a": 13.143, "b": 4.605, "c": 7.174, "beta": 122.53}, "sites": [["Ti", "4i", 0.0859, 0, 0.4456], ["Ti", "4i", 0.1745, 0, 0.9097], ["Ti", "4i", 0.3716, 0, 0.8277], ["Ti", "4i", 0.4436, 0, 0.2708], ["Mo", "2a", 0, 0, 0], ["Al", "4i", 0.269, 0, 0.3627]]}}, "run_times": {"relaxation_and_ground_state": ["The learned potential PET-MAD, first guess at the structure, which DFT may not use (11 atoms): 13 s on 4 vCPUs (AMD EPYC).", "r²SCAN single point, 2 runs (11 atoms): 14 s (189 k-points, light settings) and 17 s (48 k-points, spin-polarised) on 4 vCPUs (AMD EPYC).", "r²SCAN single point, 32 runs (spin-polarised): from 9 s (11 atoms, 189 k-points, light settings) to 1.7 min (22 atoms, 96 k-points, light settings) on 16 vCPUs (AMD EPYC), summing to 15 min.", "r²SCAN relaxation, 4 runs (spin-polarised): from 46 s (22 atoms, 96 k-points, 5 steps) to 83 s (22 atoms, 135 k-points, 7 steps) on 16 vCPUs (AMD EPYC), summing to 4.2 min.", "r²SCAN single point (11 atoms, 189 k-points, spin-polarised, light settings): 1.9 min on 16 vCPUs (AMD EPYC).", "r²SCAN single point with band energies (22 atoms, 270 k-points, bands at 182 k-points, spin-polarised): 97 s on 16 vCPUs (AMD EPYC).", "Together these used 6.0 vCPU-hours."]}}